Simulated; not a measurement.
{"formula": "CaMg8Zn4", "space_group": "I4/mmm", "property": "electric field gradients and quadrupole couplings", "method": {"name": "r²SCAN", "program": "dft", "known_error": "In our tests on 74 crystals, 83 quadrupole couplings of various elements lay typically 10% from the measured ones, and within 25% four times in five, though small ones can be far off."}, "caution": "Some of these results are doubtful; see the notes after them.", "structure": {"cell": {"a": 9.781, "c": 5.494}, "sites": [["Ca", "2a", 0, 0, 0], ["Mg", "8i", 0.347, 0, 0], ["Mg", "8j", 0.2848, 0.5, 0], ["Zn", "8f", 0.25, 0.25, 0.25]], "relaxed_in": "r²SCAN", "starting_structure": "a calculated one from the Alexandria database"}, "values": {"sites": null}, "ground_state": {"method": "r²SCAN", "program": "dft", "energy_above_hull_meV_per_atom": 1, "magnetic_order": "none"}, "notes_on_the_results": {"notes": ["The gradients are for atoms at rest. Vzz is the tensor's principal value of largest size, in 10²¹ V/m², and η its asymmetry. C_Q is the size of eQVzz/h, for ⁶⁷Zn, which has spin 5/2 and Q = +122 mb (Stone, IAEA, INDC(NDS)-0833, 2021). A site's number counts its element's sites in the structure's order. None is given as a value, since a gradient at Zn didn't settle.", "The gradient at Zn didn't settle, since its Vzz of about −0.73 changes by 0.25 on a coarser mesh of k-points.", "Vzz at other sites: Ca −0.94, Mg1 −0.12, Mg2 +0.74.", "At another element's site that isn't called unsure, a coarser mesh of k-points may change the gradient by up to a quarter, or by 0.04 × 10²¹ V/m² where it is small."]}, "run_times": {"this_property": ["r²SCAN single point with electric field gradients (13 atoms, 768 k-points): 9 s on 16 vCPUs (AMD EPYC).", "r²SCAN single point with electric field gradients (13 atoms, 360 k-points): 22 s on 4 vCPUs (AMD EPYC).", "Together these used 3.9 vCPU-minutes."]}}